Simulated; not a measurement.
{"step": "H2O* → OH* + H*", "face": "Ru(10-15)", "about": "Part of a network of reactions for the thermal atomic layer deposition of Ru on itself. The slab was cut from the crystal at rev-vdW-DF2's lattice (a = 2.711, c = 4.276 Å), and is 7.2 Å thick, with its lowest 50% of atoms held. It has narrow (0001) terraces, between steps of both close-packed sorts. In rev-vdW-DF2's tests of this slab with Cl, CO and an adatom, a finer k-mesh than the energies' moved an energy of adsorption by up to 0.01 eV (0.6%), a wider cell (where the site was the same) by 0.01 eV (0.6%), and more held layers by 0.13 eV (7.0%), where the percentages are of those energies' mean size.", "method": "Plane-wave PAW DFT in our DFT code. rev-vdW-DF2 made the structures and vibrations, from starts that learned potentials proposed, and r²SCAN+rVV10, optB88-vdW and RPBE are single points on those structures. optB88-vdW is close kin to rev-vdW-DF2, so their agreement shows little, and RPBE has no dispersion, so it binds large fragments too weakly. A star marks what is adsorbed. Each fragment is alone in its cell on a clean face, where a film that grows is crowded and rough. Energies are electronic, with no zero-point energy unless they say so. The slab is Ru80, with its lowest 40 atoms held, in a cell of 1.35 nm² by 22.5 Å, with a dipole correction. Its k-mesh is 2×2 shifted for structures and 3×3 for energies, which are extrapolated from a Gaussian smearing of 0.2 eV. Each energy had a search for lower electronic states. rev-vdW-DF2's also tested for a magnet, and the other methods have spin only where it found one. Wavenumbers are with the slab held still, so by the reduced mass the stretch of a bond to one of its atoms is too low, by up to about half where that atom is much the lighter. Reactants and products are each at their lowest found, and apart, from runs that aren't among those timed here. Free molecules and solids were relaxed in rev-vdW-DF2 too, in cells and meshes of their own, and each method has one cutoff for them and the slab. Atoms count as bonded within 1.22 times the sum of their covalent radii plus 0.1 Å, and hollows of different stacking aren't told apart.", "search": "The learned potential PET-MAD began 18 scans and 40 guesses with the bonds half made, and refined the lowest, which it also tried at 24 other places. Another learned potential climbed from 32 copies of the lowest tops. DFT tried 3 of the lowest paths, and a lower one may exist. Moves between sites and conformers are taken to be faster than the step. One calculator jumped between all these structures, which is the likely cause of any warning on its trajectory's energy.", "known_errors": ["Against 15 barriers of small molecules on Ru, Rh, Ir and NiAl, derived from measurements (three are those of functionals that match molecular beams, one of them RPBE), the mean absolute error was 0.41 eV (46% of the mean size) in rev-vdW-DF2, 0.50 (55%) in r²SCAN+rVV10, 0.35 (39%) in optB88-vdW and 0.16 (18%) in RPBE. On average rev-vdW-DF2 put the 7 from the gas 0.56 eV (77%) too low, the 5 splittings on the surface 0.29 eV (31%) too low and the 3 recombinations 0.28 eV (22%) too high. In rev-vdW-DF2, 29 differences between them of over 0.2 eV (0.87 on average) were 58% off, and 86% had the right sign. So rev-vdW-DF2 missed our pass mark (0.2 eV and 25%, with differences under 50% off and 85% right in sign). RPBE met it. Trends between faces are barely tested. No measured case had a halogen, a precursor or a large ligand, or was on Mo or a silicide.", "A random 162 steps were searched again on PET-MAD alone, about three times as hard and from another seed. In rev-vdW-DF2 its top was over 0.1 eV lower (about 14% of a typical barrier) in 24, and that much higher in 11. Only 10 of the lower ones were converged saddles that lead to the products, and those were at most 0.5 eV lower.", "As a test of the program alone, VASP made r²SCAN+rVV10 single points on the same structures for 1099 steps of smaller fragments without spin. Its barriers differed from our DFT code's by a mean 0.004 eV (0.6% of their mean size), and by at most 0.03."], "outcome": "The top is a saddle that was converged on DFT's forces, with a negative curvature along its mode. DFT relaxations from its two sides gave the structures before and after it. Those could stop at 0.05 eV/Å, so either may be a shelf and no true minimum.", "top_above_the_reactants_eV": {"rev-vdW-DF2": 0.5, "r²SCAN+rVV10": 0.54, "optB88-vdW": 0.55, "RPBE": 0.69, "range": "0.19 eV, 33% of their mean size (0.05 eV without RPBE)"}, "top_above_the_free_molecule_eV": {"rev-vdW-DF2": -0.34, "r²SCAN+rVV10": -0.46, "optB88-vdW": -0.28, "RPBE": 0.29, "range": "0.75 eV, 219% of their mean size (0.18 eV without RPBE)", "signs": "differ, but only by RPBE's"}, "reaction_energy_eV": {"rev-vdW-DF2": -0.83, "r²SCAN+rVV10": -0.91, "optB88-vdW": -0.84, "RPBE": -0.77, "range": "0.14 eV, 17% of their mean size (0.08 eV without RPBE)", "signs": "agree"}, "rates": {"about": "By transition-state theory, at kT/h over the highest in free energy of the top and the two sides, with no tunnelling, diffusion or count of equivalent paths. Where two fragments meet, a constant is per site, and is to be multiplied by both coverages. The adsorbate's atoms vibrate harmonically on a rigid slab, with imaginary modes and those under 50 cm⁻¹ raised to that, which understates the entropy of what is loosely bound.", "°C": [200, 300, 400], "forward": {"rev-vdW-DF2_zero_point_change_to_the_top_eV": -0.21, "rev-vdW-DF2_prefactor_over_the_top_at_300_°C_per_s": "8.0e+11", "log10_rate_constant_per_s": {"rev-vdW-DF2": [8.8, 9.4, 9.8], "r²SCAN+rVV10": [8.4, 9.0, 9.5], "optB88-vdW": [8.3, 9.0, 9.5], "RPBE": [6.8, 7.7, 8.4], "range": [2.0, 1.7, 1.4], "range_without_RPBE": [0.5, 0.4, 0.3]}}, "backward": {"rev-vdW-DF2_zero_point_change_to_the_top_eV": -0.1, "rev-vdW-DF2_prefactor_over_the_top_at_300_°C_per_s": "7.7e+12", "log10_rate_constant_per_s": {"rev-vdW-DF2": [-0.3, 2.0, 3.7], "r²SCAN+rVV10": [-1.6, 1.0, 2.8], "optB88-vdW": [-0.9, 1.5, 3.3], "RPBE": [-1.8, 0.9, 2.7], "range": [1.5, 1.1, 1.0], "range_without_RPBE": [1.3, 1.0, 0.9]}}, "from_the_gas": {"about": "Of an ideal gas that is trapped at every collision, and then either leaves or takes this step, on 15 sites a nm².", "collisions_per_site_and_s_at_10_Pa": [19000.0, 17000.0, 16000.0], "log10_chance_per_collision": {"rev-vdW-DF2": [0.0, 0.0, -0.1], "r²SCAN+rVV10": [0.0, 0.0, 0.0], "optB88-vdW": [0.0, -0.1, -0.1], "RPBE": [-4.5, -4.1, -3.8], "range": [4.5, 4.1, 3.8], "range_without_RPBE": [0.0, 0.1, 0.1]}}}, "in_rev-vdW-DF2": {"apart": {"H2O*": "O to 1 Ru", "H*": "H to 2 Ru", "OH*": "O to 2 Ru"}, "along_the_path": {"before": {"eV_against_the_top_on_the_structures_mesh": -0.4, "parting_O1–H2_Å": 0.99, "bonded": "no bond to the slab"}, "top": {"eV_against_the_top_on_the_structures_mesh": 0.0, "parting_O1–H2_Å": 1.33, "bonded": "O to 2 Ru"}, "after": {"eV_against_the_top_on_the_structures_mesh": -1.14, "parting_O1–H2_Å": 3.12, "bonded": "O to 2 Ru; H to 3 Ru"}}, "at_the_top": {"bonds_to_the_slab_Å": {"O1–Ru(s)": [2.22, 2.22]}, "own_bonds_Å": {"O1–H3": 0.98}, "bader_charge_e": -0.33, "bader_charges_e": {"O1": -1.09, "H2": 0.2, "H3": 0.56}, "work_function_eV": {"clean": 4.87, "with_it": 4.58}, "d_band_centre_of_the_bonded_atoms_when_clean_eV": -1.32, "largest_move_of_a_slab_atom_Å": 0.05, "wavenumbers_cm-1": "1314i 173 204 368 424 514 528 951 3555", "structure_Å": "O1 0.00 0.00 1.04; H2 -1.01 -0.11 0.17; H3 -0.25 -0.03 1.98; Ru(s) 1.19 1.49 -0.11; Ru(s) 1.48 -1.20 -0.11"}}, "notes": ["No barrier was sought between the gas and its adsorbed state."], "run_times": ["a search for a fragment's poses with the learned potential PET-MAD (83 atoms): 184 s on 16 vCPUs (AMD EPYC).", "a search for a step's saddles with the learned potential PET-MAD (83 atoms): 1,003 s on 16 vCPUs (AMD EPYC).", "rev-vdW-DF2 search for a saddle and its ends in our DFT code, with the learned potential PET-MAD choosing the steps (83 atoms): 876 s on 16 vCPUs (AMD EPYC).", "rev-vdW-DF2 relaxation of a slab in our DFT code (80 atoms): 45 s on 16 vCPUs (AMD EPYC).", "rev-vdW-DF2 single point on a slab in our DFT code, with a search for lower electronic states, 3 runs (80 to 83 atoms): 29 to 407 s each on 16 vCPUs (AMD EPYC).", "r²SCAN+rVV10 single point on a slab in our DFT code, with a search for lower electronic states, 2 runs (80 to 83 atoms): 156 to 180 s each on 16 vCPUs (AMD EPYC).", "optB88-vdW single point on a slab in our DFT code, with a search for lower electronic states, 2 runs (80 to 83 atoms): 54 to 116 s each on 16 vCPUs (AMD EPYC, Intel Xeon).", "RPBE single point on a slab in our DFT code, with a search for lower electronic states, 2 runs (80 to 83 atoms): 37 to 44 s each on 16 vCPUs (AMD EPYC).", "searches for saddles and their ends with a learned potential, and not DFT (83 atoms): 26 s on one shared H100.", "rev-vdW-DF2 force constants of an adsorbate by finite differences in our DFT code (83 atoms): 505 s on 16 vCPUs (Intel Xeon)."]}